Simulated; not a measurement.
{"formula": "Sr2Ni12P7", "space_group": "P-6", "property": "relaxed structure and formation energy", "method": {"name": "r²SCAN", "program": "dft", "known_error": "On compounds other than oxides and halides in our tests, it missed measured formation enthalpies by 0.06 eV per atom and volumes by 1.6% on average. Its competing phases and elements may have used any of our builds. Put on one zero, their energies agreed within 0.13 meV per atom in nine of ten, but about one magnetic run in fifty ended in another state."}, "notes": ["A learned potential took the relaxation's first steps, and DFT finished it. No distortion of lower symmetry was looked for, except any that an order of spins or orbitals brings, so the crystal may be unstable against one.", "The hull is built from a list of measured and predicted phases of these elements, in the same method. Most of those were relaxed by a learned potential and then loosely by DFT, which in a few left the potential's cell as it was.", "In our tests the cohesive energies of 22 transition metals missed by 0.4 eV per atom on average, and a compound carries its elements' errors in proportion.", "The states at the Fermi level are averaged over about 0.1 eV.", "A label such as Sr1 counts that element's sites, in the structure's order.", "The formation energy is relative to fcc Sr (ferromagnetic in r²SCAN, unlike the real metal; the moments lower that metal by about 8 meV per Sr atom), ferromagnetic fcc Ni and black P (measured enthalpies usually start from red P or else from white P, which lies higher).", "Our list of phases has no other structure of this formula, so none was compared."], "values": {"formation_energy_eV_per_atom": -0.648, "energy_above_hull_meV_per_atom": 94, "cohesive_energy_eV_per_atom": 4.61, "band_gap_eV": 0.0, "states_at_fermi_level_per_eV_per_atom": 0.7, "unenhanced_sommerfeld_coefficient_mJ_per_K2_per_mol_of_atoms": 1.65, "density_g_per_cm3": 6.81, "volume_Å3_per_atom": 12.73, "magnetic_order": "none", "dimensions_of_bonding": 3, "is_polar": false, "nearest_neighbours_Å": {"Ni–P": 2.14, "Sr–P": 2.93}, "neighbours": {"Sr1": "6 P at 2.98 Å [SrP₆ trigonal prism; 3 more P at 3.71 Å]", "Sr2": "6 P at 2.93 Å [SrP₆ trigonal prism; 3 more P at 3.68 Å]", "Ni1 and Ni3": "4 P at 2.26 to 2.42 Å and 5 Ni at 2.47 to 2.89 Å [NiP₄ tetrahedron, angles 107 to 116°]", "Ni2": "4 P (1 at 2.14, 1 at 2.20 and 2 at 2.34 Å) and 7 Ni at 2.47 to 2.69 Å [NiP₄ tetrahedron, angles 99 to 113°]", "Ni4": "5 P (1 at 2.26, 2 at 2.47 and 2 at 2.61 Å) and 9 Ni at 2.62 to 2.89 Å", "P1": "9 Ni (3 at 2.14 and 6 at 2.47 Å)", "P2": "7 Ni (5 at 2.20 to 2.33 and 2 at 2.61 Å) and 2 Sr at 2.93 Å", "P3": "7 Ni at 2.26 to 2.42 Å and 2 Sr at 2.98 Å"}, "shortest_distances_of_other_pairs_Å": {"Sr–Ni": 3.0, "Sr–Sr": 3.72}, "lowest_mixture_of_other_formulas": [{"formula": "SrNi5P3", "space_group": "Cmcm", "share_of_atoms": 0.643, "formation_energy_eV_per_atom": -0.764, "structure_is_from": "the Materials Project"}, {"formula": "SrNi9P5", "space_group": "P6_3/mmc", "share_of_atoms": 0.357, "formation_energy_eV_per_atom": -0.701, "structure_is_from": "the Materials Project"}], "energy_above_that_mixture_meV_per_atom": 94}, "structure": {"cell": {"a": 9.113, "c": 3.717}, "sites": [["Sr", "1a", 0, 0, 0], ["Sr", "1d", "1/3", "2/3", 0.5], ["Ni", "3j", 0.0962, 0.3909, 0], ["Ni", "3j", 0.3962, 0.2111, 0], ["Ni", "3k", 0.0437, 0.7574, 0.5], ["Ni", "3k", 0.5529, 0.1272, 0.5], ["P", "1e", "2/3", "1/3", 0], ["P", "3j", 0.0688, 0.6314, 0], ["P", "3k", 0.2724, 0.0367, 0.5]], "relaxed_in": "r²SCAN", "before_relaxation": {"source": "a calculated one from the Alexandria database", "space_group": "P-6", "cell": {"a": 9.183, "c": 3.74}, "sites": [["Sr", "1a", 0, 0, 0], ["Sr", "1d", "1/3", "2/3", 0.5], ["Ni", "3j", 0.0971, 0.391, 0], ["Ni", "3j", 0.3955, 0.2106, 0], ["Ni", "3k", 0.0439, 0.7576, 0.5], ["Ni", "3k", 0.5517, 0.1256, 0.5], ["P", "1e", "2/3", "1/3", 0], ["P", "3j", 0.0684, 0.6299, 0], ["P", "3k", 0.2711, 0.0365, 0.5]]}}, "notes_on_the_results": {"notes": ["Through its 6 P, each Sr shares faces with 2 Sr, edges with 12 Ni, and corners with 18 Ni. Through their 4 P, Ni1 and Ni3 each share edges with 3 Sr and 5 Ni, and corners with 2 Sr and 14 Ni (Ni–P–Ni 107 to 150°). Through its 4 P, Ni2 shares edges with 1 Sr and 7 Ni, and corners with 4 Sr and 12 Ni (Ni–P–Ni 105 to 150°). Through its 5 P, Ni4 shares edges with 1 Sr and 11 Ni, and corners with 4 Sr and 12 Ni (Ni–P–Ni 107 to 142°).", "No lower state came from starting with parallel or opposed spins."]}, "run_times": {"relaxation_and_ground_state": ["The learned potential PET-OMat, first guess at the structure, which DFT may not use (21 atoms): 6 s on 4 vCPUs (AMD EPYC).", "r²SCAN single point, 2 runs (21 atoms): 28 s (160 k-points, light settings) and 49 s (54 k-points, spin-polarised) on 4 vCPUs (Intel Xeon).", "r²SCAN single point, 11 runs: from 13 s to 60 s (both of those: 21 atoms, 160 k-points, spin-polarised, light settings) on 16 vCPUs (Intel Xeon), summing to 6.1 min.", "r²SCAN relaxation (21 atoms, 160 k-points, 6 steps): 26 s on 16 vCPUs (Intel Xeon).", "r²SCAN single point with band energies (21 atoms, 275 k-points, bands at 132 k-points): 80 s on 16 vCPUs (Intel Xeon).", "Together these used 2.2 vCPU-hours."]}}